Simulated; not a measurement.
{"formula": "Pb2SnF8", "space_group": "C2/m", "property": "refractive index and optical absorption", "method": {"name": "r²SCAN by independent particles, moved to HSE06's gap, without excitons, local fields, phonons or spin–orbit coupling", "program": "dft", "known_error": "In our tests on 54 crystals with direct gaps over 1.2 eV, it missed the refractive index measured below the gap by 3% on average, while Abbe numbers were about a quarter too high, and absorption near the edge was often only half the measured."}, "notes": ["If p, d or f levels of Pb form a band edge, spin–orbit coupling mixes them, which can shrink the spread between polarisations.", "The onsets share the error of HSE06's gap. In our tests on ten halides of Tl or Pb, HSE06 without spin–orbit coupling missed the measured gap by 0.3 eV on average, either way.", "In our tests on five halides of Tl or Pb, HSE06's gap with the coupling was 0.4 to 1.0 eV narrower than the measured one.", "Coordinates of k are in the reciprocal axes of the conventional cell.", "The remaining notes are on the crystal's structure and ground state.", "Without spin–orbit coupling, the gap in r²SCAN of a halide of Tl or Pb is typically about 10% too narrow.", "With spin–orbit coupling a gap in r²SCAN is usually too narrow, so it needn't be nearer the real one than the gap without."], "caution": "Some of these results are doubtful; see the notes after them.", "values": {"refractive_index_at_long_wavelengths": 1.64, "electronic_permittivity": 2.68, "refractive_index_at_589_nm": 1.66, "refractive_index_at_589_nm_by_polarisation": {"along b": 1.64, "perpendicular to the ab plane": 1.67, "along a": 1.67}, "birefringence_at_long_wavelengths": 0.028, "birefringence_at_589_nm": 0.029, "abbe_number": 41, "onset_of_direct_absorption_at_1_per_μm_eV": 5.69, "onset_above_band_gap_eV": 0.25, "onset_of_direct_absorption_at_10_per_μm_eV": 5.97, "direct_absorption_at_589_nm_per_μm": 0, "efficiency_of_an_ideal_solar_cell_0.5_μm_thick_by_direct_absorption_percent": 0.0}, "structure": {"cell": {"a": 10.485, "b": 7.709, "c": 4.792, "beta": 108.77}, "sites": [["Pb", "4i", 0.3437, 0, 0.6556], ["Sn", "2a", 0, 0, 0], ["F", "4i", 0.1199, 0, 0.7632], ["F", "4i", 0.4184, 0, 0.1841], ["F", "8j", 0.1187, 0.1814, 0.2495]], "relaxed_in": "r²SCAN", "starting_structure": "a calculated one from the Alexandria database"}, "ground_state": {"method": "r²SCAN", "program": "dft", "energy_above_hull_meV_per_atom": 0, "magnetic_order": "none"}, "notes_on_the_results": {"notes": ["Every transition is moved up by 0.91 eV, which makes the least direct gap 5.69 eV, as in HSE06. The band gap in HSE06 is 5.44 eV, and without phonons nothing is absorbed between the two.", "The transition across r²SCAN's least direct gap, at a point near k = (0.02, 0.54, 0), is allowed: its Kane energy 2|p|²/m is 1.19 eV, as a mean over polarisations.", "Some polarisation reaches 1 per μm at 5.69 eV, and at 5.88 eV all of them do, a spread of 0.19 eV. The first polarisation lies nearly perpendicular to the bc plane and the last at 4° from c, 89° apart.", "Up to 13 eV, the mean ε₂, smoothed by 0.1 eV, has peaks of 3.6 at 7.5 eV and 3.5 at 9.6 eV.", "Spin–orbit coupling, which is left out, narrows the least direct gap by 0.16 eV, and may move the onsets by as much."]}, "run_times": {"this_property": ["HSE06 single point with band energies (11 atoms, 36 k-points, bands at 8 k-points): 14 s on 16 vCPUs (Intel Xeon).", "r²SCAN single point with independent-particle optics (11 atoms, 96 k-points, 48-point k-mesh for the optics, 87 bands, k·p interpolation between the k-points): 48 s on 4 vCPUs (Intel Xeon).", "r²SCAN single point with independent-particle optics (11 atoms, 96 k-points, 1 k-point for the optics, 24 empty bands): 19 s on 4 vCPUs (Intel Xeon).", "Together these used 8.2 vCPU-minutes."]}}